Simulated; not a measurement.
{"formula": "NaVN2", "space_group": "I-42d", "property": "spin–orbit splittings at the band edges", "method": {"name": "r²SCAN with spin–orbit coupling", "program": "dft", "known_error": "In our tests on 11 semiconductors with no atom heavier than tellurium, r²SCAN's split-off energies were typically 5% under the measured ones (in Carrier and Wei, arXiv:cond-mat/0403409), while its gaps are usually too narrow, and its spin splittings have had only one test against measurement (Sakano et al., arXiv:1205.3005)."}, "notes": ["The bands, and so the gap, were made self-consistent with spin–orbit coupling, with no atom moved.", "Coordinates of k are in the reciprocal axes of the conventional cell.", "The remaining notes are on the crystal's structure and ground state.", "The crystal lies 11 meV per atom above another structure of this formula, one from our own calculations in space group Pna2_1.", "The gap in r²SCAN is typically 20 to 30% too narrow, by our tests."], "values": {"r²SCAN_gap_without_the_coupling_eV": 1.75, "r²SCAN_gap_with_the_coupling_eV": 1.75, "valence_top_at": "Γ", "conduction_bottom_at": "near k = (0, 0, 0.5)", "valence_spin_splitting_meV": 0, "conduction_spin_splitting_meV": 0}, "structure": {"cell": {"a": 5.138, "c": 8.147}, "sites": [["Na", "4a", 0, 0, 0], ["V", "4b", 0, 0, 0.5], ["N", "8d", 0.3568, 0.25, 0.125]], "relaxed_in": "r²SCAN", "starting_structure": "a calculated one from the Alexandria database"}, "ground_state": {"method": "r²SCAN", "program": "dft", "energy_above_hull_meV_per_atom": 11, "magnetic_order": "none"}, "notes_on_the_results": {"notes": ["Without the coupling, neither edge is a threefold level that lies clear of the other bands, so no split-off energy is given.", "Spins at the valence edge: the band's two branches lie within 1 meV of each other. At Γ the level is fourfold, or nearly, so no one linear coefficient describes it.", "Spins at the conduction edge: the band's two branches lie within 1 meV of each other. The edge is a valley away from the k-points at which time reversal makes them meet, so it has no linear coefficient."]}, "run_times": {"this_property": ["r²SCAN+SOC single point with band energies (8 atoms, 5×5×5 k-mesh, with a search for the band edges over many further k-points): 10 s on 16 vCPUs (AMD EPYC)."]}}